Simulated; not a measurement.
{"formula": "ZnInCl3", "space_group": "P1", "property": "relaxed structure and formation energy", "method": {"name": "r²SCAN+rVV10", "program": "dft"}, "notes": ["The hull is built from a list of measured and predicted phases of these elements, in the same method. Most of those were relaxed by a learned potential and then loosely by DFT, which in a few left the potential's cell as it was.", "A label such as Zn1 counts that element's sites, in the structure's order.", "The formation energy is relative to hcp Zn, fcc In and Cl₂ molecules.", "The gap of a halide in r²SCAN+rVV10 is typically 25 to 35% too narrow, by our tests."], "caution": "Some of these results are doubtful; see the notes after them.", "values": {"formation_energy_eV_per_atom": -1.248, "energy_above_hull_meV_per_atom": 11, "cohesive_energy_eV_per_atom": 2.9, "band_gap_eV": 3.39, "gap_is_direct": false, "least_direct_gap_eV": 3.43, "density_g_per_cm3": 3.61, "volume_Å3_per_atom": 26.38, "magnetic_order": "none", "dimensions_of_bonding": 3, "is_polar": true, "nearest_neighbours_Å": {"Zn–Cl": 2.21, "In–Cl": 2.98}, "neighbours": {"Zn1 and Zn2": "4 Cl at 2.21 to 2.32 Å [ZnCl₄ tetrahedron, angles 103 to 117°]", "In1": "7 Cl at 3.08 to 3.63 Å [1 more Cl at 3.81 Å]", "In2": "6 Cl at 2.98 to 3.50 Å [2 more Cl at 3.80 to 3.91 Å]", "Cl1 and Cl4": "1 Zn at 2.24 to 2.25 Å and 3 In at 3.08 to 3.50 Å", "Cl2": "1 Zn at 2.22 Å and 2 In at 3.06 and 3.13 Å", "Cl3": "2 Zn at 2.31 and 2.32 Å (112° apart) and 1 In at 3.21 Å", "Cl5": "2 Zn at 2.30 and 2.31 Å (111° apart) and 2 In at 3.28 and 3.63 Å", "Cl6": "1 Zn at 2.21 Å and 2 In at 2.98 and 3.47 Å"}, "shortest_distances_of_other_pairs_Å": {"Zn–Zn": 3.81, "Zn–In": 3.96}, "lowest_mixture_of_other_formulas": [{"formula": "ZnCl2", "space_group": "P4_2/nmc", "share_of_atoms": 0.6, "formation_energy_eV_per_atom": -1.424, "structure_is_from": "the Materials Project"}, {"formula": "In7Cl9", "space_group": "Pa-3", "share_of_atoms": 0.356, "formation_energy_eV_per_atom": -1.137, "structure_is_from": "the Materials Project"}, {"formula": "In", "share_of_atoms": 0.044}], "energy_above_that_mixture_meV_per_atom": 11}, "structure": {"cell": {"a": 6.306, "b": 5.942, "c": 7.115, "alpha": 82.07, "beta": 90.02, "gamma": 87.5}, "sites": [["Zn", "1a", 0, 0, 0], ["Zn", "1a", 0.4996, 0.0463, 0.6944], ["In", "1a", 0.0511, 0.6495, 0.5584], ["In", "1a", 0.5576, 0.5227, 0.1553], ["Cl", "1a", 0.0331, 0.6228, -0.0067], ["Cl", "1a", 0.3067, 0.2214, 0.4524], ["Cl", "1a", 0.3424, 0.1215, 0.9746], ["Cl", "1a", 0.5215, 0.6707, 0.6867], ["Cl", "1a", 0.8391, 0.1666, 0.7198], ["Cl", "1a", 0.8139, 0.087, 0.2444]], "relaxed_in": "r²SCAN+rVV10", "before_relaxation": {"source": "a calculated one from the Open Quantum Materials Database", "space_group": "P1", "cell": {"a": 6.263, "b": 6.594, "c": 8.131, "alpha": 69.42, "beta": 88.59, "gamma": 83.52}, "sites": [["Zn", "1a", 0, 0, 0], ["Zn", "1a", 0.4934, 0.1335, 0.6986], ["In", "1a", 0.0362, 0.7266, 0.5974], ["In", "1a", 0.5454, 0.4895, 0.1027], ["Cl", "1a", 0.0247, 0.6512, 0.0143], ["Cl", "1a", 0.3352, 0.4041, 0.4677], ["Cl", "1a", 0.3442, 0.1205, 0.9694], ["Cl", "1a", 0.5123, 0.7997, 0.6801], ["Cl", "1a", 0.8394, 0.2245, 0.7306], ["Cl", "1a", 0.8521, 0.0616, 0.2343]]}}, "notes_on_the_results": {"notes": ["DFT reaches this structure both by itself and after a learned potential has taken the relaxation's first steps. No distortion of lower symmetry was looked for, except any that an order of spins or orbitals brings, so the crystal may be unstable against one.", "The crystal's relaxation moved far from the starting structure.", "Through its 4 Cl, each Zn shares an edge with 1 In, and corners with 2 Zn (Zn–Cl–Zn 111 to 112°) and 6 In. Through its 7 Cl, In1 shares edges with 2 Zn and 2 In, and corners with 5 Zn and 6 In. Through its 6 Cl, In2 shares edges with 2 In, and corners with 7 Zn and 4 In (In–Cl–In 91 to 153°).", "No moments survive from a start with parallel spins.", "The band gap is indirect, from the zone-boundary point k = (0.5, 0, −0.5) to a point near k = (−0.36, 0.01, 0.49). At their nearest, the two edges' k-points lie 0.14 Å⁻¹ apart. The least direct gap lies at a point near k = (−0.38, 0.02, 0.49). Here k is in the reciprocal axes of the conventional cell."], "on_the_method": {"known_error": "On compounds with a large volume per atom in our tests, it missed measured formation enthalpies by 0.06 eV per atom and volumes by 1.7% on average. Its competing phases and elements may have used any of our builds. Put on one zero, their energies agreed within 0.13 meV per atom in nine of ten, but about one magnetic run in fifty ended in another state."}}, "run_times": {"relaxation_and_ground_state": ["The learned potential PET-MAD, first guess at the structure, which DFT may not use (10 atoms): 17 s on 4 vCPUs (AMD EPYC).", "r²SCAN+rVV10 single point, 2 runs (10 atoms, 36 k-points, spin-polarised): 9 to 16 s each on 16 vCPUs (Intel Xeon).", "r²SCAN+rVV10 relaxation, 4 runs (10 atoms): from 3 s (24 k-points, 2 steps) to 25 s (36 k-points, 8 steps) on 16 vCPUs, summing to 44 s.", "r²SCAN+rVV10 single point with band energies, 2 runs (10 atoms, 40 k-points): 8 s (bands at 155 k-points) and 12 s (bands at 59 k-points) on 16 vCPUs.", "r²SCAN+rVV10 single point with band energies, 2 runs (10 atoms, 40 k-points, bands at 15 k-points): 19 to 20 s each on 4 vCPUs (Intel Xeon).", "Together these used 27 vCPU-minutes."]}}